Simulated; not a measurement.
{"property": "core-level binding energies and their shifts (XPS)", "surface": "bare GaAs(110)", "species": "HCl (hydrogen chloride), after a reaction on the surface. It is split into Cl (bonded to the surface's Ga) and H (bonded to the surface's As). Within the adsorbate 1 Cl–H bond opened.", "series": ["Core levels of the products of the adsorption of the hydrides of Si, P, S and Cl on bare GaAs(110), changing the element", "Core levels of the products of the adsorption of the hydrogen halides on bare GaAs(110), changing the halogen", "Core levels of the products of the adsorption of chlorinating gases on bare GaAs(110), changing the gas", "Core levels of the products of the adsorption of HCl on the bare (110) faces of zinc-blende semiconductors, changing the compound"], "slab": "The slab was cut from the bulk crystal, with 5 atomic layers and a bare, relaxed back. The lowest 2 are held. Here its cell has 30 Ga, 30 As, Cl and H in all, on 1.35 nm², which makes 0.74 of the added species per nm².", "definition": "A binding energy is the energy that takes one electron out of that atom's core shell, with the other electrons relaxed and the nuclei held, as in the main line of an X-ray photoelectron spectrum (XPS). It counts from the clean face's vacuum level, with the substrate's own lines held where they are on the clean face, as spectra are aligned in practice. A measured spectrum counts from the sample's Fermi level, and so lies several eV lower, so it's the distances between the lines here, the substrate's included, that compare with one. A shift is this line less the other, so that a positive one is a higher binding energy. Its initial-state part is the change in the depth of the shell's Kohn–Sham level without a hole, and its final-state part is the rest, which is negative where the hole is better screened. Satellites, multiplets and vibrations are left out.", "method": "Plane-wave PAW DFT in VASP 6.6.1, in r²SCAN, HSE06 and PBEsol, all on that one structure, with a cutoff of 450 eV, real-space projectors, Gaussian smearing of 0.05 eV, a shifted 2×2 mesh, and the Coulomb kernel cut off across the vacuum. The PAW files are Ga_d, As_GW, Cl_GW and H. Each energy is the difference of two self-consistent total energies, with and without the hole (ΔSCF). The hole is spherical and has no spin, and the rest of the core is frozen. The runs have no spin. The electron leaves the slab. Our own classical correction turns the thin slab, with a hole in every cell, into a thick solid with one hole. It treats the hole as a charge in a layered dielectric (after Komsa and Pasquarello, Phys. Rev. Lett. 110, 095505, 2013), whose permittivity is the slab's own answer to a field in r²SCAN. With a hole the bands' fillings are held, with few or no empty bands, so VASP's warnings of too few bands and of their order are expected. The energy is minimised until a step gains under 3 meV, or for at most 16 steps (twice, if those still gain over 30), in PBEsol from the ground state's orbitals, and then in each other functional from the last one's. That aims at the state which grows out of the ground state, though where the hole pulls an empty level down, electrons can drift into it. HSE06 took one point of that mesh, plus r²SCAN's change from there to the whole mesh. Charges are Bader's, from critic2, and count the hole's own. They're only a rough guide to a shift, since a hole makes its atom's basin swell, and the border between two atoms of one element moves easily. So a species' gain of Bader electrons overstates what the hole draws from the slab, most of all where its atom is bonded to the surface. A bond here is a distance within about 0.4 Å of the sum of two covalent radii.", "scale": "The calculation gives only differences, so each functional is made to match one measured line of each element, which no shift depends on: Cl 2p3/2 at 207.39 eV in HCl gas (as given by Beach, 1985); Ga 2p3/2 at 1116.4 eV from the Fermi level in gallium (as given by the X-Ray Data Booklet), with HSE06 made to match r²SCAN on GaMe3 gas instead; As 3d5/2 at 41.7 eV from the Fermi level in arsenic (as given by the X-Ray Data Booklet), with HSE06 made to match r²SCAN on AsH3 gas instead. ", "known_errors": "Our lab check was on bare and ended faces of Si, Ge, diamond and SiC, small organic molecules on Si and Ge, and bare III–V faces. r²SCAN missed 31 measured shifts between two lines of one element in one sample by 0.12 eV on average, or 25% of their mean size (HSE06 by 0.12 eV and PBEsol by 0.14 eV), and by 0.6 at most, and had the right sign in 24 of the 25 of 0.2 eV or more. It missed 6 distances between lines of unlike elements by 0.17 eV on average, or 0.06% (HSE06 by 0.16 eV and PBEsol by 0.24 eV), and by 0.3 at most. In a change of those from one species or surface to another it missed by 0.23 eV, or 25% of the changes' mean size. That met our own marks. It had no case like this one, with such a species on this sort of substrate, so these values' errors may be larger. The scale of Ga and As is set in a metallic crystal, and carries over to other materials less well. On such scales r²SCAN's binding energies of gases were off from measurements by -0.1 to +0.1 eV for Sn, -1.2 to -0.3 eV for Ti, -1.1 to -0.3 eV for Cr, +0.3 to +0.4 eV for Fe and +0.2 to +0.9 eV for Co (at most 0.3%), and no other element was tested. A distance between such a line and another element's has that error too, and shifts between like compounds should be surer. On the molecules by which we chose the PAW files, r²SCAN's shifts differed on average from those of all-electron PySCF, whose whole core relaxes, by 0.09 eV for Cl (3%; 7 molecules; 0.03 eV in the final-state part alone), 0.04 eV for Ga (2%; 4 molecules; 0.29 eV in the final-state part alone) and 0.07 eV for As (3%; 3 molecules; 0.03 eV in the final-state part alone). In tests on a few insulators and semiconductors, a line moved by 0.03 eV on average and 0.16 at most with the holes twice as far apart, at the same coverage (21 holes, in PBEsol); by 0.03 eV on average and 0.10 at most with a thicker slab (9 holes, in PBEsol); by 0.01 eV on average and 0.08 at most with a finer k-mesh (15 holes, in PBEsol); by 0.03 eV on average and 0.13 at most with a cutoff of 600 eV and exact projectors (9 holes, in r²SCAN). Between our thin slabs of one compound, the distance of the substrate's own lines from each other varies by up to about 0.4 eV (0.7 in SrTiO₃). No shift of a surface species from a free molecule was checked against measurements, and such a one also has the error of the face's vacuum level. The lines are for this coverage, and include the field of the species in the other cells. In three PBEsol tests outside metals, a quarter of the coverage moved a line by 0.14 to 0.37 eV, or 14 to 27% of the species' change to the vacuum level. A line also depends on its structure: bonds 0.02 Å shorter moved one molecule's Hf 4f by 0.22 eV.", "substrate": {"about": "Its own lines are of a hole on one atom near the clean slab's middle, which is only 4 Å under its outermost atoms, moved by their initial-state shifts to the mean of that element's atoms there.", "binding_energy_eV": {"Ga 2p3/2": {"r²SCAN": 1121.82, "HSE06": 1121.84, "PBEsol": 1121.66}, "As 3d5/2": {"r²SCAN": 45.7, "HSE06": 45.74, "PBEsol": 45.76}}, "electronic_permittivity_in_the_slab's_middle_in_r²SCAN": 12.2, "change_of_the_vacuum_level_from_the_clean_face's_in_r²SCAN_eV": 0.27}, "lines": [{"line": "Cl 2p3/2", "atom": "Cl1", "which_is": "Cl, bonded to Ga of the surface", "atoms_like_it_with_itself": 1, "bond_lengths_ang": {"surface Ga": [2.22]}, "height_over_the_clean_face's_outermost_heavy_atom_ang": 1.4, "binding_energy_eV": {"r²SCAN": 202.64, "HSE06": 202.59, "PBEsol": 202.69}, "shifts": [{"from": "free HCl's Cl bonded to H", "eV": {"r²SCAN": -4.75, "HSE06": -4.8, "PBEsol": -4.7}, "initial-state_part_in_r²SCAN_eV": -1.46, "final-state_part_in_r²SCAN_eV": -3.29}], "in_r²SCAN": {"bader_charge_without_and_with_the_hole_e": [-0.65, 0.05], "species'_gain_of_bader_electrons_with_the_hole": 0.31, "correction_for_the_hole's_images_already_included_eV": 2.28}}, {"line": "Ga 2p3/2", "atom": "Ga2", "which_is": "surface Ga bonded to 3 As, and to Cl of the species", "atoms_like_it_with_itself": 1, "bond_lengths_ang": {"As": [2.46, 2.47, 2.47], "species Cl": [2.22]}, "height_over_the_clean_face's_outermost_heavy_atom_ang": -0.3, "binding_energy_eV": {"r²SCAN": 1121.55, "HSE06": 1121.57, "PBEsol": 1121.42}, "shifts": [{"from": "the substrate's own line", "eV": {"r²SCAN": -0.26, "HSE06": -0.26, "PBEsol": -0.23}, "initial-state_part_in_r²SCAN_eV": -0.62, "final-state_part_in_r²SCAN_eV": 0.36}], "in_r²SCAN": {"bader_charge_without_and_with_the_hole_e": [0.91, 0.89], "correction_for_the_hole's_images_already_included_eV": 2.08}}, {"line": "As 3d5/2", "atom": "As3", "which_is": "surface As bonded to H and 3 Ga", "atoms_like_it_with_itself": 1, "bond_lengths_ang": {"H": [1.51], "Ga": [2.45, 2.46, 2.5]}, "height_over_the_clean_face's_outermost_heavy_atom_ang": -0.4, "binding_energy_eV": {"r²SCAN": 46.53, "HSE06": 46.57, "PBEsol": 46.49}, "shifts": [{"from": "the substrate's own line", "eV": {"r²SCAN": 0.83, "HSE06": 0.83, "PBEsol": 0.73}, "initial-state_part_in_r²SCAN_eV": 0.49, "final-state_part_in_r²SCAN_eV": 0.34}], "in_r²SCAN": {"bader_charge_without_and_with_the_hole_e": [-0.32, -0.41], "correction_for_the_hole's_images_already_included_eV": 2.04}}], "agreement_of_the_functionals": {"shifts_whose_sign_they_agree_on": 3, "shifts_whose_sign_they_disagree_on": 0, "their_mean_span": "0.08 eV, or 4% of the shifts' mean size"}, "clean_face's_top_atoms'_binding_energies_in_r²SCAN_eV": ["As bonded to 3 Ga, 0.0 Å deep: 45.49", "Ga bonded to 3 As, 0.7 Å deep: 1122.11"], "structure": {"about": "In Å, with z along the outward normal. The atoms with lines are numbered, and the rest of the species and the slab's nearest atoms follow.", "cell_ang": [[11.98, 0.0, 0.0], [0.0, 11.295, 0.0], [0.0, 0.0, 20.0]], "atoms": ["Cl1 0.00 0.00 0.00", "Ga2 -0.10 1.45 -1.68", "As3 1.86 -3.05 -1.80", "H 1.85 -2.11 -0.63", "Ga 4.07 -4.08 -2.12", "Ga -0.35 -4.07 -2.10", "As 1.86 2.91 -1.40", "As -0.14 -0.06 -3.64", "As -2.09 2.88 -1.40", "Ga 1.83 -1.46 -3.73"]}, "run_times": ["the ground state of a slab in VASP, in PBEsol and then r²SCAN, with its answer to a field (62 atoms): 1,238 s on 16 vCPUs (AMD EPYC).", "the ground state of a slab in VASP, in PBEsol and then r²SCAN and then HSE06 (62 atoms): 1,088 s on 16 vCPUs (AMD EPYC).", "a core hole of a slab in VASP, in PBEsol and then r²SCAN, 3 runs (62 atoms): 236 to 406 s each on 16 vCPUs (AMD EPYC, Intel Xeon).", "a core hole of a slab in VASP, in PBEsol and then r²SCAN and then HSE06, 3 runs (62 atoms): 498 to 681 s each on 16 vCPUs (AMD EPYC, Intel Xeon)."]}